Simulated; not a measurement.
{"formula": "SiC", "space_group": "P6_3mc", "property": "lattice thermal conductivity", "of": {"temperature_K": 600}, "method": {"name": "the phonons' Boltzmann equation with three-phonon, four-phonon and isotope scattering, and wave-like tunnelling between branches, on forces from r²SCAN", "program": "The DFT code, phono3py 4.13 and FourPhonon 1.3, with our own scripts for the force constants", "known_error": "In our test of r²SCAN near 300 K on 44 crystals that are bonded in three dimensions, it lay typically 13% above single crystals' measured values and 50% above polycrystals', and one in ten was off by a factor of 2."}, "notes": ["The conductivity is a mean over directions, for the perfect lattice as it is at 0 K, whether or not that survives to this temperature.", "The force constants were fitted to the forces in 84 randomly displaced supercells, with Born charges found by perturbation theory with r²SCAN.", "The strongest bonds set the cubic forces' share, which says little of a loosely held atom.", "The carriers' medians are weighted by the heat that each mode carries, and that of the free path needn't be the product of the other two. These medians follow whichever modes still carry the heat, so more scattering can raise them.", "Branches are counted from the lowest at each wavevector.", "The phonons' mesh has 507 wavevectors, and a listed mode's share of the heat is that of all its equivalent wavevectors together. The modes nearest Γ also stand for the longer waves that the mesh misses, so their shares, and those of the lowest frequencies, depend on the mesh.", "Tunnelling between branches is in the conductivity, and is left out of the shares of the heat and of the medians. Tunnelling isn't calculated again for any figure in grains, with one isotope or without four-phonon scattering.", "The grains' walls are taken to scatter every phonon.", "Wavevectors q are in the reciprocal axes of the conventional cell.", "The remaining notes are on the crystal's structure and ground state.", "The gap in r²SCAN is typically 20 to 30% too narrow, by our tests."], "caution": "The crystal's structure or ground state is in some doubt; see the notes after the results.", "structure": {"cell": {"a": 3.079, "c": 20.137}, "sites": [["Si", "2a", 0, 0, 0], ["Si", "2b", "1/3", "2/3", 0.1249], ["Si", "2b", "1/3", "2/3", 0.3751], ["Si", "2b", "1/3", "2/3", 0.75], ["C", "2a", 0, 0, 0.0938], ["C", "2b", "1/3", "2/3", 0.2186], ["C", "2b", "1/3", "2/3", 0.4688], ["C", "2b", "1/3", "2/3", 0.844]], "relaxed_in": "r²SCAN", "starting_structure": "a measured one from the Crystallography Open Database"}, "values": {"conductivity_W_per_m_K": 130, "conductivity_by_axis_W_per_m_K": {"a": 150, "b": 150, "c": 99}, "isotopically_pure_conductivity_W_per_m_K": 140, "conductivity_in_100_nm_grains_W_per_m_K": 60, "lattice_thermal_diffusivity_mm2_per_s": 40, "isochoric_heat_capacity_MJ_per_m3_K": 3.33, "heat_carriers": {"median_free_path_nm": 110, "median_speed_km_per_s": 6.8, "median_lifetime_ps": 18, "percent_of_heat_capacity_that_carries_half_the_heat": 2.1}, "frequency_below_which_heat_is_carried_cm-1": {"50%": 206, "90%": 396}, "percent_of_heat_by_frequency_cm-1": {"0 to 50": 4, "50 to 100": 13, "100 to 150": 21, "150 to 200": 12, "200 to 250": 9, "250 to 300": 14, "300 to 350": 11, "350 to 400": 7, "400 to 450": 3, "450 to 500": 3, "over 500": 4}, "percent_of_heat_by_branch": {"1": 17, "2": 14, "3": 11, "4": 6, "5": 10, "6": 4, "7 to 48": 37}, "modes_that_carry_the_most_heat": [{"branch": 5, "at": "q = (1/13, 0, 1/3)", "equivalent_wavevectors": 12, "frequency_cm-1": 135, "speed_km_per_s": 12, "lifetime_ps": 54, "percent_of_heat": 6.0}, {"branch": 1, "at": "q = (1/13, 0, 0)", "equivalent_wavevectors": 6, "frequency_cm-1": 70, "speed_km_per_s": 7.2, "lifetime_ps": 160, "percent_of_heat": 4.1}, {"branch": 3, "at": "q = (1/13, 0, 0)", "equivalent_wavevectors": 6, "frequency_cm-1": 121, "speed_km_per_s": 12, "lifetime_ps": 56, "percent_of_heat": 4.1}, {"branch": 2, "at": "q = (1/13, 0, 0)", "equivalent_wavevectors": 6, "frequency_cm-1": 75, "speed_km_per_s": 7.4, "lifetime_ps": 110, "percent_of_heat": 2.9}, {"branch": 7, "at": "q = (1/13, 0, 1/3)", "equivalent_wavevectors": 12, "frequency_cm-1": 174, "speed_km_per_s": 11, "lifetime_ps": 34, "percent_of_heat": 2.2}, {"branch": 1, "at": "q = (0, 0, 1/3)", "equivalent_wavevectors": 2, "frequency_cm-1": 40, "speed_km_per_s": 7.2, "lifetime_ps": 420, "percent_of_heat": 2.0}, {"branch": 2, "at": "q = (0, 0, 1/3)", "equivalent_wavevectors": 2, "frequency_cm-1": 40, "speed_km_per_s": 7.2, "lifetime_ps": 420, "percent_of_heat": 2.0}, {"branch": 1, "at": "q = (1/13, 0, 1/3)", "equivalent_wavevectors": 12, "frequency_cm-1": 85, "speed_km_per_s": 7.4, "lifetime_ps": 41, "percent_of_heat": 1.8}], "heat_capacity_weighted_anharmonic_linewidth_percent_of_frequency": 0.37, "cubic_forces_at_classical_thermal_displacements_percent_of_harmonic": 14, "four_phonon_percent_of_heat_carrying_phonons_scattering": 3, "tunnelling_percent_of_conductivity": 1}, "ground_state": {"method": "r²SCAN", "program": "dft", "energy_above_hull_meV_per_atom": 0, "magnetic_order": "none"}, "notes_on_the_results": {"notes": ["The conductivity would be 4% higher without four-phonon scattering, and 4% lower in the relaxation-time approximation.", "Our own correction for the longest sound waves, which phono3py's mesh samples poorly, gives 10% of the conductivity.", "A separate calculation of its harmonic spectrum, by frozen waves, found no imaginary mode at its own wavevectors.", "The remaining notes are on the crystal's structure and ground state.", "One structure of this formula that might lie lower, SiC (a second form in space group R3m, with 98 atoms in its primitive cell), went uncalculated, so the energy above the hull may be too low."]}, "run_times": {"this_property": ["Drawing of randomly displaced supercells: 3 s on 4 vCPUs (AMD EPYC).", "r²SCAN single point, 78 runs: from 4 s (48 atoms, 12 k-points) to 23 s (80 atoms, 30 k-points) on 16 vCPUs, summing to 11 min.", "r²SCAN single point, 10 runs (48 atoms, 9 k-points): 10 to 12 s each on 4 vCPUs (AMD EPYC), summing to 1.9 min.", "r²SCAN DFPT permittivity and Born charges with their ground state (16 atoms, 128 k-points, 128-point k-mesh for the density and further k-points of its own for the field's response): 10 s on 16 vCPUs (AMD EPYC).", "phono3py and FourPhonon, phonon Boltzmann transport with three-phonon scattering and randomly sampled four-phonon processes, after a fit of force constants to given forces (16 atoms, 507 three-phonon q-points): 3.9 min on 16 vCPUs (AMD EPYC).", "Together these used 4.1 vCPU-hours."]}}